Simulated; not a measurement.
{"title": "On fluorinated α-Al₂O₃(0001), with 10.2 F per nm², one Al atom takes 3 C₂H₅ in exchange for the surface's halide", "sort": "ligand exchange", "process": "A model of a step in thermal atomic layer etching. Materials and reagents are varied systematically, so this pair needn't be a known or workable etch.", "surface": "fluorinated α-Al₂O₃(0001), with 10.2 F per nm². The reacting atom is one of the top Al atoms, chosen for its bonds to F. As prepared it has 2 O and 2 F as neighbours, of which 1 F is terminal. But the starting surface here is a rebuilt form that a search found, 0.97 eV below the prepared one in r²SCAN+rVV10, in which the Al atom has moved 5.5 Å and has 3 F and 3 O as neighbours.", "notation": "Each energy is that of its equation's right side less the left, so it's negative where energy is released. What isn't in square brackets is a gas.", "series": [{"series": "On fluorides and fluorinated surfaces, a metal atom takes 3 C₂H₅ in exchange for the surface's halide", "what_changes": "the surface", "here": "fluorinated α-Al₂O₃(0001), with 10.2 F per nm²"}, {"series": "On surfaces of Al₂O₃ that end in a halide, a metal atom takes 3 C₂H₅ in exchange for the surface's halide", "what_changes": "the face or the site", "here": "fluorinated α-Al₂O₃(0001), with 10.2 F per nm²"}, {"series": "On fluorinated α-Al₂O₃(0001), with 10.2 F per nm², one Al atom takes 3 of an anionic ligand in exchange for the surface's halide", "what_changes": "the ligand", "here": "C₂H₅"}, {"series": "On fluorinated α-Al₂O₃(0001), with 10.2 F per nm², one Al atom takes one C₂H₅ after another", "what_changes": "their number", "here": 3}, {"series": "On fluorides and fluorinated surfaces, a metal atom takes as many C₂H₅ as its valence", "what_changes": "the surface", "here": "fluorinated α-Al₂O₃(0001), with 10.2 F per nm²"}], "method": {"slab": "The slab was cut from the bulk crystal, with 4 Al–O₃–Al layers, of which the lowest is held. Some of the top layer's O were each exchanged for two F, at places that were sought with the learned potential PET-MAD and ranked in r²SCAN+rVV10. Its back has the same ending, which is held too. For this record DFT relaxed all but the 42 held atoms of the slab's 154 (Al₅₆O₇₀F₂₈), in a periodic cell of 12.58 by 12.58 Å at 120° (1.37 nm²) that is 30 Å high.", "dft": "Plane-wave PAW DFT in our DFT code, with a cutoff of 570 eV (around which the plane waves fade out), the Γ point alone, Gaussian smearing of 0.02 eV and a dipole correction. Each gas is one molecule in a box, at the same cutoff. Structures were converged on r²SCAN+rVV10's own forces, to 0.03 eV/Å unless a doubt says otherwise, by our optimiser, in which a learned potential only chooses the next point. Each energy is then a single point with a search for lower electronic states, magnetic ones included. The values in HSE06-D3(BJ), rev-vdW-DF2, RPBE and ωB97M-V are such single points on r²SCAN+rVV10's structures, and not those methods' own minima or saddles. RPBE has no dispersion term, so can put a state that dispersion binds, as it does a large adsorbed molecule, far too high.", "search": "Each changed surface was searched with the potential PET-MAD-S 1.6, learned from r²SCAN without spin, with D3(BJ) added, in 432 to 672 relaxations from random starts, short hot dynamics, ligands placed anew and hops of anions. Only forms in which every ligand is whole and bonded to the reacting atom, and no other metal atom has moved by over 1.6 Å, were counted. Those counts include a deeper search, from new starts and with more moves of anions, for the starting surface, the surface with 2 C₂H₅ on its Al atom and 2 F fewer, the surface with 3 C₂H₅ on its Al atom and 3 F fewer and the surface without its Al atom and 3 F. The prepared surface stays the start unless DFT puts another form over 0.1 eV lower. A further search began from a form of the state before that DFT had relaxed. The vacancy was also searched without the limit on moves, which found nothing over 0.1 eV below the given form. More starts were then made from these states' forms and their relatives' (with other ligands, or more or fewer, on this slab or a like one), and most were first relaxed and ranked with a second learned potential. Such a start led DFT to the given form of [the starting surface] and [the surface without its Al atom and 3 F]. This record's counts and times leave out that ranking, and the starts that weren't kept. Molecules' shapes and spins were searched with the learned potential OrbMol-v2. DFT relaxed the lowest one or few of each, and its own lowest is given. A lower form may exist."}, "known_errors": ["This sort missed our check against the temperatures at which chlorosilanes and TiCl₄ begin to etch fluoride powders, which tests only an order. Over 17 cases, the energy of an atom's whole removal from one flat face in r²SCAN+rVV10 put 28 of 38 like pairs (74%) in the measured order, where the mark was 75% and chance gives 50%. Those cases rest on seven slabs, and no other ligand or sort of surface was tested.", "A search with twice the effort and another seed led DFT to a form of one of the changed surfaces over 0.1 eV lower in 11 of 46 repeated cases (by up to 1.33 eV). Those repeats were made without any deeper search. On halides, slabs with 1.5 to 2.1 times the atoms changed 12 cases' energies by 0.076 eV on average (2.1% of their mean size), and by at most 0.22. VASP, on the same structures and where it found the same total moments, changed 26 cases' energies by 0.035 eV on average (1.3% of their mean size), and by at most 0.18. A finer k-mesh changed 24 cases' energies by 0.007 eV on average (0.2% of their mean size), and by at most 0.08.", "With two or more ligands on the atom, one search alone can miss a far lower form. ", "Molecules and crystals passed our check of the changes between like cases, against measured or tabulated enthalpies, which include the vibrations that these energies lack. r²SCAN+rVV10's mean errors, with their shares of the enthalpies' mean size, were 0.17 eV (5%) for 19 sublimations of halides, 0.10 eV (9%) for 13 gaseous dimers and adducts, 0.31 eV (33%) for 9 gas reactions that each exchange two to four F for Cl (half of it from InF₃ alone) and 0.33 eV (35%) for 4 reactions that form gaseous acetylacetonates. In the first two groups its values mostly lie above the enthalpies. On r²SCAN+rVV10's structures the four shares were 4, 8, 50 and 52% in HSE06-D3(BJ); 11, 10, 39 and 46% in rev-vdW-DF2; 43, 42, 41 and 53% in RPBE; 4, 5, 35 and 24% in ωB97M-V.", "Energies are electronic ones, extrapolated to no smearing, with no zero-point, thermal or entropy terms and no spin–orbit coupling. They hold for this slab and coverage, and the slab's size wasn't varied for this case.", "These are differences between minima. No barrier was calculated, nor any decomposition of the ligands, and each gas is the one written molecule, though some would condense or form larger ones."], "values": [{"quantity": "energy to take up the last ligand from its acid", "definition": "[the surface with 2 C₂H₅ on its Al atom and 2 F fewer] + C₂H₆ → [the surface with 3 C₂H₅ on its Al atom and 3 F fewer] + HF", "eV": {"r²SCAN+rVV10": 2.5, "HSE06-D3(BJ)": 2.29, "rev-vdW-DF2": 2.36, "RPBE": 2.74, "ωB97M-V": 2.4}, "agreement": "The 4 methods with dispersion agree on the sign, and span 0.21 eV, or 8% of r²SCAN+rVV10's value. RPBE, without dispersion, has the same sign as r²SCAN+rVV10."}, {"quantity": "energy for the atom to leave with its ligands", "definition": "[the surface with 3 C₂H₅ on its Al atom and 3 F fewer] → [the surface without its Al atom and 3 F] + Al(C₂H₅)₃", "eV": {"r²SCAN+rVV10": 2.95, "HSE06-D3(BJ)": 3.08, "rev-vdW-DF2": 2.61, "RPBE": 1.04, "ωB97M-V": 2.9}, "agreement": "The 4 methods with dispersion agree on the sign, and span 0.47 eV, or 16% of r²SCAN+rVV10's value. RPBE, without dispersion, has the same sign as r²SCAN+rVV10."}, {"quantity": "energy for the atom to leave as its plain halide", "definition": "[the starting surface] → [the surface without its Al atom and 3 F] + AlF₃", "eV": {"r²SCAN+rVV10": 4.46, "HSE06-D3(BJ)": 4.29, "rev-vdW-DF2": 3.89, "RPBE": 2.86, "ωB97M-V": 4.3}, "agreement": "The 4 methods with dispersion agree on the sign, and span 0.57 eV, or 13% of r²SCAN+rVV10's value. RPBE, without dispersion, has the same sign as r²SCAN+rVV10."}, {"quantity": "energy of the whole removal from this site", "definition": "[the starting surface] + 3 C₂H₆ → [the surface without its Al atom and 3 F] + Al(C₂H₅)₃ + 3 HF", "eV": {"r²SCAN+rVV10": 10.72, "HSE06-D3(BJ)": 10.16, "rev-vdW-DF2": 9.88, "RPBE": 8.85, "ωB97M-V": 10.38}, "agreement": "The 4 methods with dispersion agree on the sign, and span 0.84 eV, or 8% of r²SCAN+rVV10's value. RPBE, without dispersion, has the same sign as r²SCAN+rVV10."}, {"quantity": "dimerisation energy of the product", "definition": "2 Al(C₂H₅)₃ → (Al(C₂H₅)₃)₂", "eV": {"r²SCAN+rVV10": -1.1, "HSE06-D3(BJ)": -1.04, "rev-vdW-DF2": -0.87, "RPBE": -0.08, "ωB97M-V": -1.0}, "agreement": "The 4 methods with dispersion agree on the sign, and span 0.23 eV, or 21% of r²SCAN+rVV10's value. RPBE, without dispersion, has the same sign as r²SCAN+rVV10."}, {"quantity": "energy to take up the last ligand from another reagent", "definition": "[the surface with 2 C₂H₅ on its Al atom and 2 F fewer] + Zn(C₂H₅)₂ → [the surface with 3 C₂H₅ on its Al atom and 3 F fewer] + ZnF(C₂H₅)", "eV": {"r²SCAN+rVV10": 1.18, "HSE06-D3(BJ)": 1.07, "rev-vdW-DF2": 1.1, "RPBE": 1.45, "ωB97M-V": 1.14}, "agreement": "The 4 methods with dispersion agree on the sign, and span 0.11 eV, or 9% of r²SCAN+rVV10's value. RPBE, without dispersion, has the same sign as r²SCAN+rVV10."}, {"quantity": "energy of the whole removal from this site by that reagent", "definition": "[the starting surface] + 3 Zn(C₂H₅)₂ → [the surface without its Al atom and 3 F] + Al(C₂H₅)₃ + 3 ZnF(C₂H₅)", "eV": {"r²SCAN+rVV10": 6.77, "HSE06-D3(BJ)": 6.51, "rev-vdW-DF2": 6.08, "RPBE": 5.01, "ωB97M-V": 6.59}, "agreement": "The 4 methods with dispersion agree on the sign, and span 0.69 eV, or 10% of r²SCAN+rVV10's value. RPBE, without dispersion, has the same sign as r²SCAN+rVV10."}], "notes": ["In the search for the surface with 2 C₂H₅ on its Al atom and 2 F fewer, the learned potential met a form 1.37 eV below its own lowest, in which a ligand was no longer bonded to the reacting atom, and which DFT didn't calculate. That form was passed over, so the state may be metastable.", "With 2 C₂H₅, the Al atom has moved 2.1 Å from its place in the rebuilt surface.", "In the search for the surface with 3 C₂H₅ on its Al atom and 3 F fewer, the learned potential met a form 1.75 eV below its own lowest, in which a ligand was no longer bonded to the reacting atom, and which DFT didn't calculate. That form was passed over, so the state may be metastable.", "With 3 C₂H₅, the Al atom has moved 2.2 Å from its place in the rebuilt surface."], "states": {"about": "All of these are r²SCAN+rVV10's, unless a key names another method. An atom's number is its place in the cell, and a bonded neighbour is any atom within about 1.3 times the sum of the covalent radii. A slab's gap and edges are those of the whole thin slab at its k-points, surface states and underside included, so they aren't the material's own. Where a molecule has no bound empty level, its LUMO is a state of its box. The dipole is the whole cell's, and is positive where its positive end is on top. Numbers differ from state to state. Positions are those of the reacting atom, its ligands and their bonded neighbours, or of the atoms around a vacancy, with the vacuum along +z.", "each": [{"state": "the starting surface", "formula": "Al₅₆O₇₀F₂₈", "other_starts_relaxed_by_dft_lie_higher_by_eV": [0.2, 0.27, 0.4, 0.97], "bonded_neighbours_Å": {"Al144": "F136 1.73, F149 1.85, F150 1.91, O127 1.89, O125 1.92, O121 1.93"}, "bonds_that_tie_it_to_the_surface_Å": {"Al144": [1.73, 1.85, 1.89, 1.91, 1.92, 1.93]}, "bader_charges_e": {"Al144": 2.62}, "gap_eV": {"r²SCAN+rVV10": 5.84, "HSE06-D3(BJ)": 6.89}, "band_edges_from_the_vacuum_eV": {"r²SCAN+rVV10": {"highest_filled": -8.89, "lowest_empty": -3.05}, "HSE06-D3(BJ)": {"highest_filled": -9.8, "lowest_empty": -2.9}}, "dipole_e_Å": 0.89, "positions_Å": "O121 10.51 3.51 14.92; O125 9.64 1.13 14.73; O127 12.09 1.51 14.76; F136 9.49 2.67 16.96; Al144 10.77 1.96 16.04; F149 10.54 0.27 16.77; F150 12.40 2.51 16.88"}, {"state": "the surface with 2 C₂H₅ on its Al atom and 2 F fewer", "formula": "Al₅₆C₄H₁₀O₇₀F₂₆", "other_starts_relaxed_by_dft_lie_higher_by_eV": [0.08, 0.09, 0.71, 0.74, 1.42, 1.42, 1.58, 1.58], "bonded_neighbours_Å": {"Al144": "O125 1.85, F149 1.85, C153 1.93, C160 2.14, C161 2.35"}, "bonds_that_tie_it_to_the_surface_Å": {"Al144": [1.85, 1.85]}, "ligands'_bonds_to_metal_atoms_Å": ["C₂H₅: C153–Al144 1.93", "C₂H₅: C160–Al143 2.06, C160–Al144 2.14, C161–Al144 2.35"], "rise_from_its_starting_place_Å": 0.8, "bader_charges_e": {"Al144": 2.47, "C153": -0.72, "C160": -0.9, "sum over the ligands": -1.47}, "gap_eV": {"r²SCAN+rVV10": 5.5, "HSE06-D3(BJ)": 6.31}, "dipole_e_Å": 1.66}, {"state": "the surface with 3 C₂H₅ on its Al atom and 3 F fewer", "formula": "Al₅₆C₆H₁₅O₇₀F₂₅", "other_starts_relaxed_by_dft_lie_higher_by_eV": [0.01, 0.01, 0.03, 2.45, 2.48, 2.97], "bonded_neighbours_Å": {"Al144": "O125 1.85, C152 1.95, C159 2.19, C166 2.20"}, "bonds_that_tie_it_to_the_surface_Å": {"Al144": [1.85]}, "ligands'_bonds_to_metal_atoms_Å": ["C₂H₅: C152–Al144 1.95", "C₂H₅: C159–Al141 2.03, C159–Al144 2.19", "C₂H₅: C166–Al143 2.08, C166–Al144 2.20"], "rise_from_its_starting_place_Å": 0.69, "bader_charges_e": {"Al144": 2.41, "C152": -0.72, "C159": -0.94, "C166": -0.93, "sum over the ligands": -2.25}, "gap_eV": {"r²SCAN+rVV10": 5.46, "HSE06-D3(BJ)": 6.23}, "band_edges_from_the_vacuum_eV": {"r²SCAN+rVV10": {"highest_filled": -7.0, "lowest_empty": -1.54}, "HSE06-D3(BJ)": {"highest_filled": -7.62, "lowest_empty": -1.4}}, "dipole_e_Å": 1.85, "positions_Å": "O125 9.38 1.12 15.00; Al141 8.99 3.91 15.43; Al143 9.85 -0.59 15.40; Al144 8.78 1.43 16.72; C152 7.05 1.15 17.56; C153 6.58 -0.30 17.73; H154 7.10 1.62 18.55; H155 6.29 1.72 17.01; H156 7.25 -0.89 18.35; H157 6.50 -0.81 16.77; H158 5.59 -0.35 18.19; C159 9.30 3.45 17.39; C160 8.19 4.32 18.04; H161 10.23 4.03 17.28; H162 9.68 2.74 18.14; H163 7.95 5.20 17.44; H164 8.50 4.69 19.02; H165 7.26 3.76 18.16; C166 10.01 -0.25 17.44; C167 11.47 0.06 17.83; H168 9.84 -1.34 17.50; H169 9.35 0.01 18.28; H170 11.69 1.13 17.82; H171 12.18 -0.41 17.14; H172 11.70 -0.32 18.82"}, {"state": "C₂H₆", "formula": "C₂H₆", "bonded_neighbours_Å": {"H1": "C2 1.09"}, "bader_charges_e": {"H1": -0.02, "C2": 0.06}}, {"state": "HF", "formula": "HF", "bonded_neighbours_Å": {"H1": "F2 0.92"}, "bader_charges_e": {"H1": 0.72, "F2": -0.72}}, {"state": "the surface without its Al atom and 3 F", "formula": "Al₅₅O₇₀F₂₅", "other_starts_relaxed_by_dft_lie_higher_by_eV": [0.55, 0.56, 0.66, 0.76, 0.76, 0.93], "bonded_neighbours_Å": {"O125": "Al143 1.69, Al119 1.81, Al106 1.92", "O127": "Al144 1.74, Al113 1.78, Al106 1.87", "O121": "Al141 1.74, Al117 1.78, Al106 1.86", "Al141": "F147 1.64, F134 1.88, O133 1.74, O121 1.74", "Al143": "O125 1.69, O120 1.70, O129 1.71", "F148": "Al144 1.64", "Al119": "O133 1.77, O125 1.81, O88 1.90, O101 1.94, O98 2.00, F136 1.81", "F136": "Al119 1.81, Al110 1.83"}, "gap_eV": {"r²SCAN+rVV10": 5.66, "HSE06-D3(BJ)": 6.65}, "dipole_e_Å": 0.97, "positions_Å": "Al119 8.04 1.61 13.92; O121 10.47 3.60 14.77; O125 9.54 1.13 14.81; O127 12.18 1.55 14.78; F136 6.96 0.37 14.67; Al141 8.96 3.99 15.53; Al143 9.84 -0.53 15.00; F148 13.44 2.67 17.14"}, {"state": "Al(C₂H₅)₃", "formula": "AlC₆H₁₅", "bonded_neighbours_Å": {"Al1": "C9 1.96, C2 1.96, C16 1.96"}, "bader_charges_e": {"Al1": 2.32, "C2": -0.7, "C9": -0.7, "C16": -0.7}, "homo_lumo_gap_eV": {"r²SCAN+rVV10": 5.06, "HSE06-D3(BJ)": 5.73}, "positions_Å": "Al1 8.29 8.97 9.26; C2 8.39 8.06 7.52; C3 7.40 6.91 7.30; H4 9.42 7.70 7.38; H5 8.27 8.81 6.73; H6 6.36 7.25 7.37; H7 7.52 6.13 8.06; H8 7.52 6.43 6.33; C9 7.08 8.30 10.65; C10 7.03 9.12 11.95; H11 7.35 7.26 10.87; H12 6.07 8.22 10.22; H13 6.70 10.14 11.77; H14 8.01 9.19 12.41; H15 6.35 8.68 12.69; C16 9.44 10.52 9.62; C17 10.29 11.02 8.45; H18 10.08 10.27 10.47; H19 8.81 11.34 10.00; H20 10.95 10.24 8.07; H21 10.92 11.87 8.72; H22 9.67 11.34 7.61"}, {"state": "AlF₃", "formula": "AlF₃", "bonded_neighbours_Å": {"Al1": "F4 1.63, F3 1.63, F2 1.63"}, "bader_charges_e": {"Al1": 2.6, "F4": -0.87}}, {"state": "(Al(C₂H₅)₃)₂", "formula": "Al₂C₁₂H₃₀", "other_starts_relaxed_by_dft_lie_higher_by_eV": [0.01], "bonded_neighbours_Å": {"Al1": "C9 1.97, C16 1.97, C2 2.12, C38 2.18", "Al23": "C31 1.97, C24 1.97, C38 2.12, C2 2.18"}, "bader_charges_e": {"Al1": 2.37, "Al23": 2.37, "C38": -0.84}}, {"state": "Zn(C₂H₅)₂", "formula": "ZnC₄H₁₀", "bonded_neighbours_Å": {"Zn1": "C2 1.93, C9 1.93"}, "bader_charges_e": {"Zn1": 0.78, "C9": -0.31}}, {"state": "ZnF(C₂H₅)", "formula": "ZnC₂H₅F", "bonded_neighbours_Å": {"Zn1": "F2 1.74, C3 1.90"}, "bader_charges_e": {"Zn1": 0.99, "F2": -0.72, "C3": -0.27}}]}, "run_times": ["r²SCAN+rVV10 relaxation in our DFT code, with the learned potential PET-MAD choosing the steps, 44 runs (150 to 172 atoms): 70 to 509 s each on 16 vCPUs (AMD EPYC, AMD EPYC 9755, Intel Xeon, Intel Xeon 6975P-C).", "r²SCAN+rVV10 single point in our DFT code, with a search for lower electronic states, 43 runs (150 to 172 atoms): 54 to 512 s each on 16 vCPUs (AMD EPYC, AMD EPYC 9755, Intel Xeon, Intel Xeon 6975P-C).", "search for low forms with the learned potential PET-MAD and D3(BJ), 15 runs (150 to 172 atoms): 1,227 to 7,473 s each on 16 vCPUs (AMD EPYC, Intel Xeon).", "search for low forms with the learned potential PET-MAD and D3(BJ), 2 runs (154 atoms): 2,964 to 3,187 s each on 32 vCPUs (AMD EPYC, Intel Xeon).", "rev-vdW-DF2 single point in our DFT code, with a search for lower electronic states, 5 runs (150 to 172 atoms): 65 to 169 s each on 16 vCPUs (AMD EPYC, AMD EPYC 9755, Intel Xeon).", "RPBE single point in our DFT code, with a search for lower electronic states, 5 runs (150 to 172 atoms): 62 to 132 s each on 16 vCPUs (AMD EPYC 9755, Intel Xeon).", "HSE06-D3(BJ) single point in our DFT code, with a search for lower electronic states, 5 runs (150 to 172 atoms): 13 to 21 s each on one H100.", "ωB97M-V single point in our DFT code, with a search for lower electronic states, 5 runs (150 to 172 atoms): 32 to 36 s each on one H100.", "search for a molecule's low forms with the learned potential OrbMol-v2, 7 runs (2 to 43 atoms): 11 to 380 s each on 8 vCPUs (AMD EPYC, Intel Xeon).", "r²SCAN+rVV10 relaxation of a molecule in our DFT code, with the learned potential OrbMol-v2 choosing the steps, 8 runs (2 to 44 atoms): 12 to 181 s each on 16 vCPUs (AMD EPYC, Intel Xeon).", "r²SCAN+rVV10 single point of a molecule in our DFT code, with a search for lower electronic states, 6 runs (2 to 22 atoms): 29 to 109 s each on 8 vCPUs (AMD EPYC).", "rev-vdW-DF2 single point of a molecule in our DFT code, with a search for lower electronic states, 6 runs (2 to 22 atoms): 18 to 58 s each on 8 vCPUs (AMD EPYC).", "RPBE single point of a molecule in our DFT code, with a search for lower electronic states, 6 runs (2 to 22 atoms): 9 to 29 s each on 8 vCPUs (AMD EPYC).", "HSE06-D3(BJ) single point of a molecule in our DFT code, with a search for lower electronic states, 3 runs (2 to 8 atoms): 19 to 24 s each on 8 vCPUs (AMD EPYC).", "ωB97M-V single point of a molecule in our DFT code, with a search for lower electronic states, 3 runs (2 to 8 atoms): 63 to 66 s each on 8 vCPUs (AMD EPYC).", "HSE06-D3(BJ) single point of a molecule in our DFT code, with a search for lower electronic states, 3 runs (9 to 22 atoms): 10 to 13 s each on one H200.", "ωB97M-V single point of a molecule in our DFT code, with a search for lower electronic states, 3 runs (9 to 22 atoms): 15 to 29 s each on one H200.", "r²SCAN+rVV10 single point of a molecule in our DFT code, with a search for lower electronic states, 2 runs (44 atoms): 118 to 167 s each on 16 vCPUs (AMD EPYC 9755, Intel Xeon).", "rev-vdW-DF2 single point of a molecule in our DFT code, with a search for lower electronic states (44 atoms): 42 s on 16 vCPUs (AMD EPYC).", "RPBE single point of a molecule in our DFT code, with a search for lower electronic states (44 atoms): 27 s on 16 vCPUs (Intel Xeon).", "HSE06-D3(BJ) single point of a molecule in our DFT code, with a search for lower electronic states (44 atoms): 202 s on 16 vCPUs (AMD EPYC 9755).", "ωB97M-V single point of a molecule in our DFT code, with a search for lower electronic states (44 atoms): 471 s on 16 vCPUs (AMD EPYC 9755)."]}